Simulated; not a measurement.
{"formula": "InGa3As4", "space_group": "P-43m", "property": "Seebeck coefficient against doping and temperature", "of": {"carriers": "holes"}, "method": {"name": "Boltzmann equation at a constant relaxation time, on r²SCAN's bands with spin–orbit coupling and without rVV10", "program": "The DFT code and BoltzTraP2 26.3.1", "known_error": "In our tests on 18 doped crystals with gaps under 1 eV in r²SCAN, it missed 76 measured coefficients by 24 μV/K in the median, and nine in ten by under 100."}, "notes": ["BoltzTraP2 interpolated the bands from 109 k-points that symmetry leaves distinct, and misses further points near the edges by about 1 meV.", "The undoped values hang on the gap, and the coefficient above all on the assumption that electrons and holes have the same relaxation time. At 300 and 600 K they hold only for a perfect crystal, since a real one's defects can outnumber so few carriers. At 300 K the coefficient can be tens of μV/K off, since the sums count no state over 18 kT from the Fermi level.", "Each mass is that of one parabolic band with as many holes and the same conductivity or Seebeck coefficient. Those are of the holes alone, and count the undoped crystal's own among them.", "While one sign of carrier conducts, the coefficient depends on how the relaxation time changes with energy, and not on its length. The second set of values has scattering in proportion to the density of states, which in doped crystals missed measurements by more, nearly always falling short, and sometimes had the wrong sign.", "Doping only moves the Fermi level in the static crystal's bands, which is crude at 10²¹ per cm³. Phonon drag and polarons are left out, and whether the crystal can be so doped or so heated isn't calculated."], "caution": "Some of these results are doubtful; see the notes after them.", "structure": {"cell": {"a": 5.757}, "sites": [["In", "1a", 0, 0, 0], ["Ga", "3c", 0, 0.5, 0.5], ["As", "4e", 0.2596, 0.2596, 0.2596]], "relaxed_in": "r²SCAN+rVV10", "starting_structure": "an ordered model of a disordered alloy, made by putting other elements into a structure from the Materials Project or the Crystallography Open Database and relaxing it with the learned potential PET-OMat"}, "values": {"net_doping_per_cm3": [1e+18, 1e+19, 1e+20, 1e+21], "seebeck_coefficient_microvolt_per_K": {"300 K": [446, 254, 103, 40], "600 K": [545, 362, 186, 76], "900 K": [120, 422, 248, 109]}, "seebeck_coefficient_with_scattering_by_density_of_states_microvolt_per_K": {"300 K": [383, 194, 55, 20], "600 K": [31, 279, 116, 38], "900 K": [-329, -33, 160, 57]}, "conductivity_over_relaxation_time_1e18_per_ohm_m_s": {"300 K": [0.062, 0.62, 5.7, 52], "600 K": [0.059, 0.58, 5.6, 52], "900 K": [0.12, 0.56, 5.4, 51]}, "undoped_seebeck_coefficient_microvolt_per_K": {"300 K": -702, "600 K": -336, "900 K": -212}, "undoped_seebeck_coefficient_with_scattering_by_density_of_states_microvolt_per_K": {"300 K": -851, "600 K": -406, "900 K": -259}, "undoped_conductivity_over_relaxation_time_1e18_per_ohm_m_s": {"300 K": 4e-05, "600 K": 0.019, "900 K": 0.18}, "undoped_carriers_of_each_sign_per_cm3": {"300 K": 63000000000000.0, "600 K": 3.5e+16, "900 K": 4.1e+17}, "fermi_level_below_the_valence_band_top_eV": {"300 K": [-0.07, 0.0, 0.1, 0.36], "600 K": [-0.2, -0.07, 0.07, 0.35], "900 K": [-0.34, -0.17, 0.03, 0.34]}, "conductivity_mass_in_electron_masses": {"300 K": [0.45, 0.46, 0.49, 0.54], "600 K": [0.49, 0.49, 0.51, 0.55], "900 K": [0.51, 0.51, 0.52, 0.55]}, "seebeck_mass_in_electron_masses": {"300 K": [0.69, 0.7, 0.81, 1.3], "600 K": [0.83, 0.84, 0.92, 1.3], "900 K": [0.97, 0.98, 1.0, 1.3]}, "highest_power_factor_over_relaxation_time_1e10_W_per_m_K2_s": {"300 K": 8.3, "600 K": 30, "900 K": 61}, "doping_at_that_power_factor_per_cm3": {"300 K": 1e+21, "600 K": 1e+21, "900 K": 1e+21}, "seebeck_coefficient_at_that_power_factor_microvolt_per_K": {"300 K": 40, "600 K": 76, "900 K": 109}, "with_a_coefficient_of_at_least_100_microvolt_per_K": {"highest_power_factor_over_relaxation_time_1e10_W_per_m_K2_s": {"300 K": 6.2, "600 K": 28}, "doping_at_that_power_factor_per_cm3": {"300 K": 1e+20, "600 K": 5e+20}, "seebeck_coefficient_at_that_power_factor_microvolt_per_K": {"300 K": 102, "600 K": 101}}, "gap_of_these_bands_eV": 0.53}, "ground_state": {"method": "r²SCAN+rVV10", "program": "dft", "energy_above_hull_meV_per_atom": 20, "magnetic_order": "none"}, "notes_on_the_results": {"notes": ["The undoped crystal's own electrons and holes change the coefficient by 10 μV/K or more up to 10¹⁸ per cm³ at 600 K and up to 10¹⁹ at 900 K, and the second set's often at heavier doping and lower temperature too. Those values hang on the gap, and on giving electrons and holes the same relaxation time. r²SCAN usually makes a gap too narrow. HSE06 gives these bands a gap of 0.89 eV.", "The bands have a gap of 0.53 eV, against a gap of 0.64 eV without spin–orbit coupling.", "Within 0.3 eV of their top, the valence bands have maxima at Γ (one valley, shared by 2 bands).", "The highest power factor is sought among the dopings of 10¹⁷ to 10²¹ per cm³ that give the coefficient the carriers' own sign, and leave the Fermi level within 0.5 eV of the gap. At 300, 600 and 900 K it is still rising at one of those limits. At 300 and 600 K its coefficient is under 100 μV/K in size, so the carriers' own conduction of heat would leave a poor thermoelectric.", "The remaining notes are on the crystal's structure and ground state.", "At its size, the gap in r²SCAN+rVV10 is typically 20 to 40% too narrow, by our tests, and can be under half the real one."]}, "run_times": {"this_property": ["r²SCAN single point, 2 runs (8 atoms): 5 s (54 k-points) and 7 s (256 k-points) on 4 vCPUs (AMD EPYC).", "r²SCAN single point with band energies, 2 runs (8 atoms, 128 k-points): 5 s (bands at 2 k-points) and 11 s (bands at 48 k-points) on 4 vCPUs (AMD EPYC).", "r²SCAN+SOC single point with band energies, 3 runs (8 atoms, 5×5×5 k-mesh): from 10 s (bands at 19 k-points) to 20 s (bands at 51 k-points) on 16 vCPUs (AMD EPYC), summing to 49 s.", "r²SCAN+SOC single point with band energies (8 atoms, 5×5×5 k-mesh, bands at 8 k-points): 22 s on 4 vCPUs (AMD EPYC).", "BoltzTraP2, band interpolation and Boltzmann transport (8 atoms, 14 bands, 109 irreducible k-points): 9 s on 4 vCPUs (AMD EPYC).", "BoltzTraP2, band interpolation and search for valleys (8 atoms, 14 bands, 109 irreducible k-points): 10 s on 4 vCPUs (AMD EPYC).", "Together these used 18 vCPU-minutes."]}}